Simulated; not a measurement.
{"formula": "BaTe", "space_group": "Fm-3m", "property": "relaxed structure and ground state", "method": {"name": "SCAN", "program": "VASP 6.6.1", "in_general": "The crystal is relaxed with density functional theory in VASP, a plane-wave PAW code, using SCAN, a meta-GGA functional, with spin. DFT starts from a learned potential's guess (PET-MAD or PET-OMat) where that lies near the starting structure, and from the starting structure too where the guess goes far. A few collinear magnetic orders are tried wherever a moment survives, and the relaxation keeps the starting symmetry unless such an order lowers it. All this is at 0 K, for perfectly ordered crystals, without zero-point energy, spin–orbit coupling, a Hubbard U or long-range dispersion forces. VASP gives the energies, forces and stresses, and our own optimiser moves the atoms and the cell, with the stress corrected for the finite cutoff.", "caveats": ["Spin–orbit coupling, which is left out, may narrow this gap. In our tests on 257 tellurides, pooled over methods from PBE and r²SCAN to hybrids and G₀W₀, it took 0.2 eV off the gap in the median, and up to 0.6."]}, "structure": {"cell": {"a": 7.057}, "sites": [["Ba", "4a", 0, 0, 0], ["Te", "4b", 0.5, 0.5, 0.5]], "relaxed_in": "SCAN", "starting_structure": "a measured one from the Crystallography Open Database", "before_relaxation": {"space_group": "Fm-3m", "cell": {"a": 6.986}, "sites": [["Ba", "4a", 0, 0, 0], ["Te", "4b", 0.5, 0.5, 0.5]]}}, "values": {"volume_Å3_per_atom": 43.93, "density_g_per_cm3": 5.01, "formation_energy_eV_per_atom": -2.043, "band_gap_eV": 1.97, "least_direct_gap_eV": 2.34, "magnetic_order": "none"}, "measured": ["Measured at an unlisted temperature: a = 6.986 Å (Wyckoff, Crystal Structures, volume 1, 1963; COD 9008602). The relaxed volume is 3.1% larger."], "notes_on_the_results": {"notes": ["Relaxed BaTe: space group Fm-3m, 2 atoms in the primitive cell, 43.93 Å³ per atom, 5.01 g/cm³", "Neighbours: Ba has 6 Te at 3.53 Å [BaTe₆ octahedron]. Te has 6 Ba at 3.53 Å.", "Formation energy: −2.043 eV per atom, from bcc Ba (space group Im-3m) and trigonal Te (space group P3_121).", "Magnetism: no moments survive from a start with parallel spins.", "Band gap (SCAN): 1.97 eV, indirect, from Γ to X. The least direct gap is 2.34 eV, at X. Spin–orbit coupling, which is left out, may narrow this gap. In our tests on 257 tellurides, pooled over methods from PBE and r²SCAN to hybrids and G₀W₀, it took 0.2 eV off the gap in the median, and up to 0.6."]}, "run_times": {"this_calculation": ["VASP, SCAN single point (2 atoms, 4×4×4 k-mesh, spin-polarised, light settings): 27 s on 4 vCPUs (AMD EPYC).", "The learned potential PET-OMat, finite-difference Hessian to precondition DFT's relaxation, 2 runs (2 atoms): 6 s each on 4 vCPUs.", "VASP, SCAN relaxation, 2 runs (2 atoms, 3 steps): 71 s (4×4×4 k-mesh) and 92 s (6×6×6 k-mesh) on 4 vCPUs (AMD EPYC).", "VASP, SCAN single point with band energies (2 atoms, 5×5×5 k-mesh, bands at 65 k-points): 1.8 min on 4 vCPUs (AMD EPYC).", "Together these used 21 vCPU-minutes."]}}